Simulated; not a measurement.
{"formula": "EuCdBi2", "space_group": "I4/mmm", "property": "electric field gradients and quadrupole couplings", "method": {"name": "r²SCAN+rVV10", "program": "dft", "known_error": "In our tests on 74 crystals, none a known magnet or with a U, 83 quadrupole couplings lay typically 10% from the measured ones, but small ones can be far off, and in four salts with nearly degenerate d orbitals Fe's Mössbauer splittings were mostly 1.6 to 3 times too large."}, "notes": ["The gradients are for atoms at rest. Vzz is the tensor's principal value of largest size. A coupling is the size of eQVzz/h, for the isotope's tabulated quadrupole moment Q (Stone, IAEA, INDC(NDS)-0833, 2021, and for Bi arXiv:2503.19488). A site's number counts its element's sites in the structure's order. The gradients are calculated with harder PAW data than usual, which can change the gradients at elements other than Bi by about a tenth.", "Spin–orbit coupling is left out, which can move the gradients at and beside Eu and Bi. In our tests it moved some heavy elements' by next to nothing, and Bi's in Bi₂Se₃ by over half.", "We haven't compared a gradient at Eu with measurement, so the known error doesn't cover it.", "The gradients are those of the magnetic state, whose order, uneven filling of the orbitals or slight distortion can give a site a gradient or an asymmetry that the structure's symmetry forbids. Where it makes a site's atoms differ, the largest is given. An NQR line leaves out the hyperfine field of that order, which would split it.", "The remaining notes are on the crystal's structure and ground state.", "r²SCAN can make the volume of a compound of divalent Eu 5% too small."], "caution": "Some of these results are doubtful; see the notes after them.", "values": {"sites": {"Eu": {"Vzz_1e21_V_per_m2": 2.74, "asymmetry": 0.0, "isotope": "151Eu", "quadrupole_coupling_size_MHz": 59.8, "highest_NQR_line_MHz": 17.9}, "Cd": {"Vzz_1e21_V_per_m2": -2.47, "asymmetry": 0.0}, "Bi1": {"Vzz_1e21_V_per_m2": -91.1, "asymmetry": 0.47, "Vzz_axis": "along c", "isotope": "209Bi", "quadrupole_coupling_size_MHz": 929, "highest_NQR_line_MHz": 152}, "Bi2": {"Vzz_1e21_V_per_m2": 45.6, "asymmetry": 0.0, "Vzz_axis": "along c", "isotope": "209Bi", "quadrupole_coupling_size_MHz": 466, "highest_NQR_line_MHz": 77.6}}}, "structure": {"cell": {"a": 4.61, "c": 21.955}, "sites": [["Eu", "4e", 0, 0, 0.1155], ["Cd", "4d", 0, 0.5, 0.25], ["Bi", "4c", 0, 0.5, 0], ["Bi", "4e", 0, 0, 0.3417]], "relaxed_in": "r²SCAN+rVV10", "starting_structure": "a calculated one, made by putting other elements into a structure from the Materials Project or the Crystallography Open Database and relaxing it with the learned potential PET-OMat"}, "ground_state": {"method": "r²SCAN+rVV10", "program": "dft", "energy_above_hull_meV_per_atom": 0, "magnetic_order": "antiferromagnetic"}, "notes_on_the_results": {"notes": ["By Löwdin's projections, Bi1's p orbital along the axis of Vzz holds 1.39 electrons, and the two across it 0.97 each on average; Bi2's p orbital along the axis of Vzz holds 1.25 electrons, and the two across it 1.35 each on average. These counts move charge from anions to cations, so they compare only between sites with like neighbours, and to about 0.03 electron. In our tests such counts followed large changes of a gradient, but not always those of about 10%.", "At Eu and Cd, a coarser mesh of k-points may change the gradient by up to a quarter, or by 0.04 × 10²¹ V/m² where it is small.", "The remaining notes are on the crystal's structure and ground state.", "r²SCAN puts europium's filled 4f states too high, which often closes a gap. In that functional the crystal's electrons nearly fill whole bands, so the real one may well be a semiconductor.", "r²SCAN+rVV10 can choose the wrong magnetic order in a metal."]}, "run_times": {"this_property": ["r²SCAN+rVV10 single point with electric field gradients, 2 runs (16 atoms, spin-polarised, 800 eV cutoff): 3.2 min (256 k-points) and 6.6 min (392 k-points) on 16 vCPUs (Intel Xeon).", "r²SCAN+rVV10 single point (16 atoms, 256 k-points, spin-polarised): 60 s on 16 vCPUs (Intel Xeon).", "Together these used 2.9 vCPU-hours."]}}